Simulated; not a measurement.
{"formula": "Y3Mg2Pd3", "space_group": "P6_3/mcm", "property": "electric field gradients and quadrupole couplings", "method": {"name": "r²SCAN", "program": "our DFT code", "known_error": "In our tests on 74 crystals, 83 quadrupole couplings of various elements lay typically 10% from the measured ones, and within 25% four times in five, though small ones can be far off."}, "notes": ["The gradients are for atoms at rest. Vzz is the tensor's principal value of largest size. A coupling is the size of eQVzz/h, for the isotope's tabulated quadrupole moment Q (Stone, IAEA, INDC(NDS)-0833, 2021).", "The gradient at Pd is what is left of large parts that cancel. In our repeats of gradients over 0.3 × 10²¹ V/m² that passed our other checks, our DFT code's and VASP's sizes differed by over a quarter at 3 of 36 sites of Pd and 12 of 55 of Pt."], "caution": "Some of these results are doubtful; see the notes after them.", "values": {"sites": {"Y": {"Vzz_1e21_V_per_m2": 2.86, "asymmetry": 0.78}, "Mg": {"Vzz_1e21_V_per_m2": 0.03}, "Pd": {"Vzz_1e21_V_per_m2": 9.46, "asymmetry": 0.28, "isotope": "105Pd", "quadrupole_coupling_size_MHz": 151, "highest_NQR_line_MHz": 44.6}}}, "structure": {"cell": {"a": 8.33, "c": 5.802}, "sites": [["Y", "6g", 0.2656, 0, 0.25], ["Mg", "4d", "1/3", "2/3", 0], ["Pd", "6g", 0.6041, 0, 0.25]], "relaxed_in": "r²SCAN", "starting_structure": "a calculated one from the Alexandria database"}, "ground_state": {"method": "r²SCAN", "program": "our DFT code", "energy_above_hull_meV_per_atom": 19, "magnetic_order": "none"}, "notes_on_the_results": {"notes": ["At Y and Pd, a coarser mesh of k-points may change the gradient by up to a quarter, or by 0.04 × 10²¹ V/m² where it is small.", "At Mg the asymmetry comes out as 0.00, with Vzz along c (towards a neighbouring Mg), and 25Mg's coupling and highest NQR line as 0.13 and 0.039 MHz. Only Vzz is given as a value, and it shows only that the gradient is near zero, since in a metal so small a one may be mostly the k-mesh's noise."]}, "run_times": {"this_property": ["Our DFT code, r²SCAN single point with electric field gradients (16 atoms, 704 k-points): 11 s on 16 vCPUs (AMD EPYC).", "Our DFT code, r²SCAN single point with electric field gradients (16 atoms, 324 k-points): 26 s on 4 vCPUs (AMD EPYC).", "Together these used 4.7 vCPU-minutes."]}}